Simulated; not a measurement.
{"formula": "MoF3", "space_group": "Pm-3m", "property": "magnetic ordering temperature, exchange couplings and magnons", "method": {"name": "r²SCAN+U (U = 2.7 eV on Mo) fit to collinear orders' energies, with a classical Monte Carlo", "program": "The DFT code and UppASD 6.0.2", "known_error": "On oxides and fluorides with a U it was mostly too low, and came within a quarter of the measured ordering temperature for 7 of 9 in our first test but only 1 of 11 in a second, where it gave 0.1 to 2 times the measured one, and it was far too high for a ferromagnetic iodide."}, "notes": ["The couplings are from the energies of collinear orders, with the relaxed crystal held. 14 runs were made, in cells of up to 16 atoms. The k-meshes have 32 to 72 points.", "The magnons are from linear spin-wave theory without anisotropy.", "The Curie–Weiss temperature is much rougher than an ordering temperature, and can have the wrong sign where couplings compete.", "A coupling's neighbours are the number of such pairs that an atom of its first site has, on average.", "With the same couplings, quantum spins S would have mean-field and Curie–Weiss temperatures (S + 1)/S times as large as these classical ones.", "With a U the couplings and magnons may still be too strong. Classical spins order too low, which can hide that in the temperature.", "The remaining notes are on the crystal's structure and ground state.", "A real form can lie above another if it is made at high pressure or temperature. DFT can also misrank two forms, as r²SCAN puts rutile above anatase, and hcp Co above bcc.", "The gap in r²SCAN+U may be too narrow, but a U on Mo or W can also open a gap in a crystal that is really a metal.", "r²SCAN+U can choose the wrong magnetic order, or give one to a crystal that really has none."], "values": {"neel_temperature_K": 256, "mean_field_temperature_K": 355, "curie_weiss_temperature_K": -362, "model_keeps_the_order": true, "magnon_bandwidth_meV": 61, "fastest_magnon_speed_km_per_s": 22, "mean_spins_with_what_they_induce_μB": {"Mo": 3.0}, "chief_couplings": [{"pair": "Mo–Mo", "distance_Å": 4.11, "neighbours": 6, "spins": "opposed", "J_meV": -15.4}, {"pair": "Mo–Mo", "distance_Å": 8.22, "neighbours": 6, "spins": "parallel", "J_meV": -0.15}]}, "measured": ["Measured on MoF3 (R-3c): Néel temperature 185 K (NMR).", "Measured on MoF3 (R-3c): Néel temperature 185 K.", "Measured on MoF3 (rhombohedral VF3 type): Néel temperature 185 K."], "structure": {"cell": {"a": 4.11}, "sites": [["Mo", "1a", 0, 0, 0], ["F", "3d", 0.5, 0, 0]], "relaxed_in": "r²SCAN+U (U = 2.7 eV on Mo)", "starting_structure": "a calculated one from the Materials Project"}, "ground_state": {"method": "r²SCAN+U", "program": "dft", "energy_above_hull_meV_per_atom": 28, "magnetic_order": "antiferromagnetic"}, "notes_on_the_results": {"notes": ["They are fitted to E = −Σ J e·e over pairs of unit vectors, so a positive J favours parallel spins. There are 4 couplings, out to 8.2 Å, which take in those of longer bonds. Of the couplings, 2 are too small to tell from none, and taken as none. The fit misses the energies by 0.08 meV per spin, where those energies span 93 meV per spin.", "All of one atom's couplings add up to: Mo +91.8 meV. In such a sum each counts as positive where it favours this order. In the model, parallel spins lie 93 meV per spin above this order, with the structure held.", "In the model this order is stable against every small turn, so no spiral, canting or other order lies lower.", "The remaining notes are on the crystal's structure and ground state.", "The crystal lies 28 meV per atom above another structure of this formula, a measured one (COD 4124659) in space group R-3c."]}, "run_times": {"this_property": ["r²SCAN+U single point, 14 runs (spin-polarised): from 5 s (8 atoms, 4×4×4 k-mesh) to 10 s (16 atoms, 32 k-points) on 4 vCPUs (AMD EPYC), summing to 1.8 min.", "UppASD, classical Heisenberg Monte Carlo temperature scan with the model's ground state and spin waves (2 spins and 12 couplings per cell, supercells of some thousands of spins): 25 s on 16 vCPUs (AMD EPYC).", "Together these used 14 vCPU-minutes."]}}